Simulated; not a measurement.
{"formula": "CuInSn", "space_group": "C2/m", "property": "orbital make-up of the electronic states", "method": {"name": "r²SCAN, with Löwdin's projections of the states", "program": "our DFT code", "known_error": "In our tests on 61 crystals, our DFT code and VASP agreed within 0.05 eV on a centre and 1 point on a share nine times in ten, but another choice of orbitals often changes a share by 10 to 60% of itself, and typically moves a centre by 0.1 eV, or by 0.3 for an early metal's d and 0.7 for a metal's p."}, "notes": ["Our DFT code projects the states on free atoms' orbitals, made orthogonal by Löwdin's method, and our own script averages over energy, so counts and shares are approximate.", "A shell's centre is the mean energy of the middle 80% of its filled states, over all its element's atoms, and its marks are the means around their 10% and 90% points. Its count includes its share of the bonds, so a formally empty shell has one too.", "Energies are from the Fermi level, and states are counted down to −12 eV, or −17 for In 5s, In 5p, Sn 5s and Sn 5p. A shell may have gaps between its marks, so its centre is a mean and needn't be a level. Weight in a distant band can pull a mark far out, and the centre too.", "Densities of states are of both spins, and are converged to about 5%, except beside narrow peaks and in dips. Those at the Fermi level are averaged over about 0.1 eV, so beside a steep edge they take in its tail.", "The rest of the states lies in shells that aren't named, such as most elements' outer s, or in no orbital, as between the atoms. Most metals' empty p shells aren't projected on, so their neighbours' counts and shares take in part of that weight.", "These states are calculated without spin–orbit coupling, which would split In 5p and Sn 5p.", "The remaining notes are on the crystal's structure and ground state.", "r²SCAN puts grey tin, the reference for Sn, about 0.1 eV per atom too far below white tin, the metal (against the real difference in Mehl et al., arXiv:2010.07168). So a metal's formation energy can be about 0.1 eV too high for each Sn atom, as our fit to measured intermetallics also finds, with a wide scatter. That changes its energy above the hull only where elemental Sn is a competing phase."], "caution": "The crystal's structure or ground state is in some doubt; see the notes after the results.", "values": {"filled_shells": {"Cu 3d": {"electrons_per_atom": 9.7, "centre_eV": -3.59, "lower_mark_eV": -4.5, "upper_mark_eV": -2.7}, "In 5s": {"electrons_per_atom": 1.3, "centre_eV": -5.02, "lower_mark_eV": -8.6, "upper_mark_eV": -1.1}, "In 5p": {"electrons_per_atom": 1.9, "centre_eV": -3.84, "lower_mark_eV": -8.8, "upper_mark_eV": -0.6}, "Sn 5s": {"electrons_per_atom": 1.6, "centre_eV": -6.87, "lower_mark_eV": -9.9, "upper_mark_eV": -1.8}, "Sn 5p": {"electrons_per_atom": 2.6, "centre_eV": -3.26, "lower_mark_eV": -7.4, "upper_mark_eV": -0.7}}, "states_at_the_fermi_level_per_eV_per_atom": 0.37, "mean_states_per_eV_per_atom_in_ranges_from_the_fermi_level": {"−1.5 to 0 eV": 0.39, "−0.3 to 0 eV": 0.35, "0 to 0.3 eV": 0.35, "0 to 1.5 eV": 0.38}, "shares_at_the_fermi_level_percent": {"In 5p": 33, "Sn 5p": 32, "In 5s": 10, "Sn 5s": 8, "Cu 3d": 7, "the rest": 10}, "states_at_the_fermi_level_per_eV_per_atom_of_its_element": {"Cu 3d": 0.081, "In 5s": 0.11, "In 5p": 0.37, "Sn 5s": 0.091, "Sn 5p": 0.35}}, "structure": {"cell": {"a": 12.435, "b": 4.126, "c": 5.101, "beta": 104.15}, "sites": [["Cu", "4i", 0.2278, 0, 0.3516], ["In", "4i", 0.4314, 0, 0.7143], ["Sn", "4i", 0.1544, 0, 0.8187]], "relaxed_in": "r²SCAN", "starting_structure": "a calculated one from the Alexandria database"}, "ground_state": {"method": "r²SCAN", "program": "our DFT code", "energy_above_hull_meV_per_atom": 87, "magnetic_order": "none"}, "notes_on_the_results": {"notes": ["Within 1.5 eV of the Fermi level the density of states, per eV and atom and averaged over about 0.1 eV, is highest (0.45) at −1.25 eV. Within 1.5 eV of the Fermi level it is lowest (0.33) at −0.35 eV.", "The remaining notes are on the crystal's structure and ground state.", "Another structure of this formula, one from Alexandria in space group F-43m, lies 61 meV per atom below the crystal."]}, "run_times": {"this_property": ["Our DFT code, r²SCAN single point with density of states (6 atoms, 567 k-points, 3,757-point k-mesh for the density of states): 51 s on 16 vCPUs (Intel Xeon)."]}}